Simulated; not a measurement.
{"formula": "LaYRhCu", "space_group": "Amm2", "property": "orbital make-up of the electronic states", "method": {"name": "r²SCAN, with Löwdin's projections of the states", "program": "our DFT code", "known_error": "In our tests on 61 crystals, our DFT code and VASP agreed within 0.05 eV on a centre and 1 point on a share nine times in ten, but another choice of orbitals often changes a share by 10 to 60% of itself, and typically moves a centre by 0.1 eV, or by 0.3 for an early metal's d and 0.7 for a metal's p."}, "notes": ["Our DFT code projects the states on free atoms' orbitals, made orthogonal by Löwdin's method, and our own script averages over energy, so counts and shares are approximate.", "A shell's centre is the mean energy of the middle 80% of its filled states, over all its element's atoms, and its marks are the means around their 10% and 90% points. Its count includes its share of the bonds, so a formally empty shell has one too.", "Energies are from the Fermi level, and states are counted down to −12 eV, or −17 for La 5d and Y 4d. A shell may have gaps between its marks, so its centre is a mean and needn't be a level. Weight in a distant band can pull a mark far out, and the centre too.", "Densities of states are of both spins, and are converged to about 5%, except beside narrow peaks and in dips. Those at the Fermi level are averaged over about 0.1 eV, so beside a steep edge they take in its tail.", "The rest of the states lies in shells that aren't named, such as most elements' outer s, or in no orbital, as between the atoms. Most metals' empty p shells aren't projected on, so their neighbours' counts and shares take in part of that weight.", "The d shells of La and Y are wide enough to take in part of the neighbours' states, so their weight in the filled states and at the Fermi level can be too high.", "The f shell of La is empty in the free atom, so its count is mixed in from other states, and its weight in the filled states and at the Fermi level depends much on the projection."], "structure": {"cell": {"a": 4.328, "b": 3.919, "c": 10.768}, "sites": [["La", "2a", 0, 0, 0], ["Y", "2b", 0.5, 0, 0.2727], ["Rh", "2b", 0.5, 0, 0.5596], ["Cu", "2a", 0, 0, 0.7133]], "relaxed_in": "r²SCAN", "starting_structure": "a calculated one from the Alexandria database"}, "values": {"filled_shells": {"La 5d": {"electrons_per_atom": 2.3, "centre_eV": -2.18, "lower_mark_eV": -4.0, "upper_mark_eV": -0.3}, "La 4f": {"electrons_per_atom": 0.2, "centre_eV": -1.8, "lower_mark_eV": -3.5, "upper_mark_eV": -0.2}, "Y 4d": {"electrons_per_atom": 1.9, "centre_eV": -1.98, "lower_mark_eV": -4.1, "upper_mark_eV": -0.2}, "Rh 4d": {"electrons_per_atom": 8.4, "centre_eV": -2.34, "lower_mark_eV": -3.6, "upper_mark_eV": -1.5}, "Cu 3d": {"electrons_per_atom": 9.7, "centre_eV": -3.32, "lower_mark_eV": -3.7, "upper_mark_eV": -2.3}}, "states_at_the_fermi_level_per_eV_per_atom": 0.8, "mean_states_per_eV_per_atom_in_ranges_from_the_fermi_level": {"−1.5 to 0 eV": 0.61, "−0.3 to 0 eV": 0.76, "0 to 0.3 eV": 0.78, "0 to 1.5 eV": 0.88}, "shares_at_the_fermi_level_percent": {"Y 4d": 32, "La 5d": 30, "Rh 4d": 8, "La 4f": 3, "Cu 3d": 3, "the rest": 24}, "states_at_the_fermi_level_per_eV_per_atom_of_its_element": {"La 5d": 0.95, "La 4f": 0.098, "Y 4d": 1.02, "Rh 4d": 0.25, "Cu 3d": 0.085}}, "ground_state": {"method": "r²SCAN", "program": "our DFT code", "energy_above_hull_meV_per_atom": 28, "magnetic_order": "none"}, "notes_on_the_results": {"notes": ["Within 1.5 eV of the Fermi level the density of states, per eV and atom and averaged over about 0.1 eV, is highest (1.33) at −1.35 eV. Within 1.5 eV of the Fermi level it is lowest (0.12) at −1.00 eV."]}, "run_times": {"this_property": ["Our DFT code, r²SCAN single point with density of states (4 atoms, 800 k-points, 4,860-point k-mesh for the density of states): 34 s on 16 vCPUs (AMD EPYC)."]}}